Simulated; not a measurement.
{"title": "On bare β-Ga₂O₃(010), one Ga atom takes 1 dmae", "sort": "removal by an acid", "process": "A model of a step in thermal atomic layer etching. Materials and reagents are varied systematically, so this pair needn't be a known or workable etch.", "surface": "bare β-Ga₂O₃(010). The reacting atom is one of the top Ga atoms, chosen for its low coordination. It starts with 3 O as neighbours.", "notation": "Each energy is that of its equation's right side less the left, so it's negative where energy is released. What isn't in square brackets is a gas. dmae is 2-dimethylaminoethoxide.", "series": [{"series": "On oxides, a metal atom takes 1 dmae", "what_changes": "the surface", "here": "bare β-Ga₂O₃(010)"}, {"series": "On bare β-Ga₂O₃(010), one Ga atom takes 1 of an anionic ligand", "what_changes": "the ligand", "here": "dmae"}, {"series": "On bare β-Ga₂O₃(010), one Ga atom takes one dmae after another", "what_changes": "their number", "here": 1}], "method": {"slab": "The slab was cut from the bulk crystal, with 6 planes, of which the lowest 2 are held. Its back is bare and relaxed. For this record DFT relaxed all but the 40 held atoms of the slab's 120 (Ga₄₈O₇₂), in a periodic cell of 11.59 by 12.21 Å at 104° (1.37 nm²) that is 27.5 Å high.", "dft": "Plane-wave PAW DFT in our DFT code, with a cutoff of 570 eV (around which the plane waves fade out), the Γ point alone, Gaussian smearing of 0.02 eV and a dipole correction. Each gas is one molecule in a box, at the same cutoff. Structures were converged on r²SCAN+rVV10's own forces, to 0.03 eV/Å unless a doubt says otherwise, by our optimiser, in which a learned potential only chooses the next point. Each energy is then a single point with a search for lower electronic states, magnetic ones included. The values in HSE06-D3(BJ), rev-vdW-DF2, RPBE and ωB97M-V are such single points on r²SCAN+rVV10's structures, and not those methods' own minima or saddles. RPBE has no dispersion term, so can put a state that dispersion binds, as it does a large adsorbed molecule, far too high.", "search": "Each changed surface was searched with the potential PET-MAD-S 1.6, learned from r²SCAN without spin, with D3(BJ) added, in 528 relaxations from random starts, short hot dynamics, ligands placed anew, hops of anions and hops of protons. Only forms in which every ligand is whole and bonded to the reacting atom, and no other metal atom has moved by over 1.6 Å, were counted. Those counts include a deeper search, from new starts and with more moves of anions, for the surface with 1 dmae on its Ga atom and 1 H on its O atoms. Molecules' shapes and spins were searched with the learned potential OrbMol-v2. DFT relaxed the lowest one or few of each, and its own lowest is given. A lower form may exist."}, "known_errors": ["This sort missed our check against whether acetylacetone etches oxide powders continuously, a little or not at all, which tests only an order. Over 9 cases, the energy of an atom's whole removal from one flat face in r²SCAN+rVV10 put 7 of 20 like pairs (35%) in the measured order, where the mark was 75% and chance gives 50%. So these energies alone don't tell which oxides an acid etches. No other acid was tested. Split afterwards, 4 of 6 pairs of one valence were right, but only 3 of the other 14. The likely reason is that these energies lack the entropy of the gas that is used up, and so favour a metal that takes more ligands.", "A search with twice the effort and another seed led DFT to a form of one of the changed surfaces over 0.1 eV lower in 11 of 46 repeated cases (by up to 1.33 eV). Those repeats were made without any deeper search. On halides, slabs with 1.5 to 2.1 times the atoms changed 12 cases' energies by 0.076 eV on average (2.1% of their mean size), and by at most 0.22. VASP, on the same structures and where it found the same total moments, changed 26 cases' energies by 0.035 eV on average (1.3% of their mean size), and by at most 0.18. A finer k-mesh changed 24 cases' energies by 0.007 eV on average (0.2% of their mean size), and by at most 0.08.", "With two or more ligands on the atom, one search alone can miss a far lower form. ", "Molecules and crystals passed our check of the changes between like cases, against measured or tabulated enthalpies, which include the vibrations that these energies lack. r²SCAN+rVV10's mean errors, with their shares of the enthalpies' mean size, were 0.17 eV (5%) for 19 sublimations of halides, 0.10 eV (9%) for 13 gaseous dimers and adducts, 0.31 eV (33%) for 9 gas reactions that each exchange two to four F for Cl (half of it from InF₃ alone) and 0.33 eV (35%) for 4 reactions that form gaseous acetylacetonates. In the first two groups its values mostly lie above the enthalpies. On r²SCAN+rVV10's structures the four shares were 4, 8, 50 and 52% in HSE06-D3(BJ); 11, 10, 39 and 46% in rev-vdW-DF2; 43, 42, 41 and 53% in RPBE; 4, 5, 35 and 24% in ωB97M-V.", "Energies are electronic ones, extrapolated to no smearing, with no zero-point, thermal or entropy terms and no spin–orbit coupling. They hold for this slab and coverage, and the slab's size wasn't varied for this case.", "These are differences between minima. No barrier was calculated, nor any decomposition of the ligands, and each gas is the one written molecule, though some would condense or form larger ones."], "values": [{"quantity": "energy to take up the last ligand from its acid", "definition": "[the starting surface] + Hdmae → [the surface with 1 dmae on its Ga atom and 1 H on its O atoms]", "eV": {"r²SCAN+rVV10": -4.24, "HSE06-D3(BJ)": -4.16, "rev-vdW-DF2": -3.73, "RPBE": -2.27, "ωB97M-V": -4.33}, "agreement": "The 4 methods with dispersion agree on the sign, and span 0.60 eV, or 14% of r²SCAN+rVV10's value. RPBE, without dispersion, has the same sign as r²SCAN+rVV10."}], "notes": ["With 1 dmae, 1 of the surface's own O has changed site. That state's energy includes this, on which the methods can differ much."], "states": {"about": "All of these are r²SCAN+rVV10's, unless a key names another method. An atom's number is its place in the cell, and a bonded neighbour is any atom within about 1.3 times the sum of the covalent radii. A slab's gap and edges are those of the whole thin slab at its k-points, surface states and underside included, so they aren't the material's own. The dipole is the whole cell's, and is positive where its positive end is on top. Numbers differ from state to state. Positions are those of the reacting atom, its ligands and their bonded neighbours, or of the atoms around a vacancy, with the vacuum along +z.", "each": [{"state": "the starting surface", "formula": "Ga₄₈O₇₂", "bonded_neighbours_Å": {"Ga104": "O111 1.73, O116 1.79, O98 1.83"}, "bonds_that_tie_it_to_the_surface_Å": {"Ga104": [1.73, 1.79, 1.83]}, "bader_charges_e": {"Ga104": 1.85}, "gap_eV": {"r²SCAN+rVV10": 1.92, "HSE06-D3(BJ)": 3.11}, "band_edges_from_the_vacuum_eV": {"r²SCAN+rVV10": {"highest_filled": -6.41, "lowest_empty": -4.48}, "HSE06-D3(BJ)": {"highest_filled": -7.19, "lowest_empty": -4.08}}, "dipole_e_Å": 0.0, "positions_Å": "O98 4.44 11.78 12.22; Ga104 4.29 10.41 13.43; O111 2.68 9.92 13.80; O116 5.84 9.57 13.76"}, {"state": "the surface with 1 dmae on its Ga atom and 1 H on its O atoms", "formula": "Ga₄₈C₄H₁₁NO₇₃", "other_starts_relaxed_by_dft_lie_higher_by_eV": [0.05, 0.22, 0.44, 0.45, 0.54, 0.64], "bonded_neighbours_Å": {"Ga104": "O98 1.81, O116 1.82, O122 1.88, N125 2.06", "H121": "O111 0.97"}, "bonds_that_tie_it_to_the_surface_Å": {"Ga104": [1.81, 1.82]}, "ligands'_bonds_to_metal_atoms_Å": ["dmae: O122–Ga85 2.07, O122–Ga104 1.88, N125–Ga104 2.06"], "rise_from_its_starting_place_Å": 0.28, "bader_charges_e": {"Ga104": 1.89, "O122": -1.23, "N125": -1.1, "sum over the ligands": -0.49}, "gap_eV": {"r²SCAN+rVV10": 1.92, "HSE06-D3(BJ)": 3.11}, "band_edges_from_the_vacuum_eV": {"r²SCAN+rVV10": {"highest_filled": -4.93, "lowest_empty": -3.01}, "HSE06-D3(BJ)": {"highest_filled": -5.71, "lowest_empty": -2.6}}, "dipole_e_Å": 1.12, "positions_Å": "Ga85 1.50 9.94 12.23; O98 4.40 11.85 12.27; Ga104 4.53 10.78 13.72; O111 -0.14 11.93 14.85; O116 5.95 9.64 13.69; H121 -0.68 12.70 15.11; O122 2.86 9.91 13.78; C123 2.61 9.52 15.13; C124 3.02 10.67 16.04; N125 4.42 11.10 15.75; C126 4.63 12.48 16.25; C127 5.38 10.20 16.43; H128 1.55 9.34 15.26; H129 3.16 8.59 15.36; H130 2.94 10.39 17.10; H131 2.37 11.52 15.85; H132 4.40 12.51 17.32; H133 4.00 13.17 15.68; H134 5.67 12.76 16.11; H135 6.40 10.41 16.09; H136 5.30 10.36 17.51; H137 5.16 9.16 16.20"}, {"state": "Hdmae", "formula": "C₄H₁₁NO", "bonded_neighbours_Å": {"H1": "O2 0.97"}, "bader_charges_e": {"H1": 0.57, "O2": -1.14, "N5": -1.05}}]}, "run_times": ["r²SCAN+rVV10 relaxation in our DFT code, with the learned potential PET-MAD choosing the steps, 8 runs (120 to 137 atoms): 58 to 288 s each on 16 vCPUs (AMD EPYC, Intel Xeon).", "r²SCAN+rVV10 single point in our DFT code, with a search for lower electronic states, 8 runs (120 to 137 atoms): 61 to 278 s each on 16 vCPUs (AMD EPYC, Intel Xeon).", "search for low forms with the learned potential PET-MAD and D3(BJ), 4 runs (122 to 137 atoms): 2,788 to 3,588 s each on 16 vCPUs (AMD EPYC).", "search for low forms with the learned potential PET-MAD and D3(BJ) (120 atoms): 2,287 s on 32 vCPUs (AMD EPYC).", "rev-vdW-DF2 single point in our DFT code, with a search for lower electronic states, 2 runs (120 to 137 atoms): 42 to 210 s each on 16 vCPUs (AMD EPYC, Intel Xeon).", "RPBE single point in our DFT code, with a search for lower electronic states, 2 runs (120 to 137 atoms): 30 to 41 s each on 16 vCPUs (AMD EPYC).", "HSE06-D3(BJ) single point in our DFT code, with a search for lower electronic states (120 atoms): 12 s on one H200.", "ωB97M-V single point in our DFT code, with a search for lower electronic states (120 atoms): 27 s on one H200.", "HSE06-D3(BJ) single point in our DFT code, with a search for lower electronic states (137 atoms): 19 s on one H100.", "ωB97M-V single point in our DFT code, with a search for lower electronic states (137 atoms): 41 s on one H100.", "search for a molecule's low forms with the learned potential OrbMol-v2 (17 atoms): 43 s on 8 vCPUs (AMD EPYC).", "r²SCAN+rVV10 relaxation of a molecule in our DFT code, with the learned potential OrbMol-v2 choosing the steps (17 atoms): 22 s on 16 vCPUs (AMD EPYC).", "r²SCAN+rVV10 single point of a molecule in our DFT code, with a search for lower electronic states (17 atoms): 51 s on 8 vCPUs (AMD EPYC).", "rev-vdW-DF2 single point of a molecule in our DFT code, with a search for lower electronic states (17 atoms): 31 s on 8 vCPUs (AMD EPYC).", "RPBE single point of a molecule in our DFT code, with a search for lower electronic states (17 atoms): 18 s on 8 vCPUs (AMD EPYC).", "HSE06-D3(BJ) single point of a molecule in our DFT code, with a search for lower electronic states (17 atoms): 17 s on one H200.", "ωB97M-V single point of a molecule in our DFT code, with a search for lower electronic states (17 atoms): 19 s on one H200."]}